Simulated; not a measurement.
{"formula": "NaPdTeO6", "space_group": "P-31c", "property": "electric field gradients and quadrupole couplings", "method": {"name": "r²SCAN", "program": "dft", "known_error": "In our tests on 74 crystals, none a known magnet or with a U, 83 quadrupole couplings lay typically 10% from the measured ones, but small ones can be far off, and in four salts with nearly degenerate d orbitals Fe's Mössbauer splittings were mostly 1.6 to 3 times too large."}, "notes": ["The gradients are for atoms at rest. Vzz is the tensor's principal value of largest size. A coupling is the size of eQVzz/h, for the isotope's tabulated quadrupole moment Q (Stone, IAEA, INDC(NDS)-0833, 2021).", "Spin–orbit coupling is left out, which can move the gradients at and beside Te. In our tests it moved some heavy elements' by next to nothing, and Bi's in Bi₂Se₃ by over half.", "The gradients are those of the magnetic state, whose order, uneven filling of the orbitals or slight distortion can give a site a gradient or an asymmetry that the structure's symmetry forbids. Where it makes a site's atoms differ, the largest is given. An NQR line leaves out the hyperfine field of that order, which would split it.", "The remaining notes are on the crystal's structure and ground state.", "Without a U, r²SCAN can turn an insulating oxide or halide with moments into a metal.", "r²SCAN can give a metal moments that are too large, or that the real one lacks, and can choose the wrong order."], "caution": "Some of these results are doubtful; see the notes after them.", "structure": {"cell": {"a": 5.156, "c": 10.122}, "sites": [["Na", "2b", 0, 0, 0], ["Pd", "2c", "1/3", "2/3", 0.25], ["Te", "2d", "2/3", "1/3", 0.25], ["O", "12i", 0.0057, 0.3704, 0.6441]], "relaxed_in": "r²SCAN", "starting_structure": "a calculated one from the Alexandria database"}, "values": {"sites": {"Na": {"Vzz_1e21_V_per_m2": -0.42, "asymmetry": 0.0, "Vzz_axis": "along c", "isotope": "23Na", "quadrupole_coupling_size_MHz": 1.05, "highest_NQR_line_MHz": 0.527}, "Pd": {"Vzz_1e21_V_per_m2": null}, "Te": {"Vzz_1e21_V_per_m2": 6.37, "asymmetry": 0.0}, "O": {"Vzz_1e21_V_per_m2": -10.5, "asymmetry": 0.83, "isotope": "17O", "quadrupole_coupling_size_MHz": 6.49, "highest_NQR_line_MHz": 1.76}}}, "ground_state": {"method": "r²SCAN", "program": "dft", "energy_above_hull_meV_per_atom": 88, "magnetic_order": "ferromagnetic"}, "notes_on_the_results": {"notes": ["In 10²¹ V/m², Vzz comes out as −2.67 (asymmetry 0.00) at Pd. That isn't given as a value, since it's what is left of large parts that cancel, on which our codes have disagreed.", "At Te and O, a coarser mesh of k-points may change the gradient by up to a quarter, or by 0.04 × 10²¹ V/m² where it is small.", "Where the asymmetry is near 1, Vzz's sign and axis say little.", "The remaining notes are on the crystal's structure and ground state.", "The Pd ions lie on a symmetry axis and, by a rough count from the net moment, may have their d level partly filled. Uniform strains that split it led to no clearly lower state, but no run started from a Jahn–Teller distortion that alternates from ion to ion. So r²SCAN could have missed a gap that needs such a distortion, or an order of the orbitals or charges."]}, "run_times": {"this_property": ["r²SCAN single point with electric field gradients, 2 runs (18 atoms, spin-polarised): 32 s (500 k-points) and 56 s (1,183 k-points) on 16 vCPUs (Intel Xeon)."]}}